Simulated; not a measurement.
{"formula": "VPS4", "space_group": "C2/m", "property": "band gap", "method": {"name": "HSE06, without phonons or spin–orbit coupling", "program": "dft", "known_error": "In our tests on 44 magnetic insulators of 3d metals, HSE06 missed the measured gap, mostly an edge of absorption, by 0.7 eV on average, and was usually too wide."}, "notes": ["Whether the gap is direct is judged in the zone of the magnetic cell, which is twice as large as the crystal's primitive cell and folds its bands.", "HSE06 can open a false gap in a magnetic chalcogenide, pnictide or intermetallic compound of V, Cr, Fe, Co or Ni that is really a metal, or make a real gap far too wide: in one of our tests three times the measured one.", "The remaining notes are on the crystal's structure and ground state.", "r²SCAN+rVV10 can choose the wrong magnetic order, or give one to a crystal that really has none."], "caution": "The crystal's structure or ground state is in some doubt; see the notes after the results.", "structure": {"cell": {"a": 12.694, "b": 3.263, "c": 5.933, "beta": 116.87}, "sites": [["V", "2a", 0, 0, 0], ["P", "2d", 0, 0.5, 0.5], ["S", "4i", 0.1156, 0, 0.774], ["S", "4i", 0.3856, 0, 0.7003]], "relaxed_in": "r²SCAN+rVV10", "starting_structure": "a calculated one from the Alexandria database"}, "values": {"band_gap_eV": 0.89, "gap_type": "direct", "least_direct_gap_eV": 0.89}, "ground_state": {"method": "r²SCAN+rVV10", "program": "dft", "energy_above_hull_meV_per_atom": 58, "band_gap_eV": 0.18, "magnetic_order": "antiferromagnetic"}, "notes_on_the_results": {"notes": ["The remaining notes are on the crystal's structure and ground state.", "The crystal lies 58 meV per atom above another structure of this formula, one built by analogy in space group C2/m too but 13% larger in volume.", "Calculated moments can open a gap as narrow as this crystal's in one that is really a metal, as r²SCAN's do in TaSe₂, though a real gap may also be wider."]}, "run_times": {"this_property": ["HSE06 single point with band energies, 3 runs (12 atoms, 36 k-points, bands at 7 k-points, spin-polarised): 20 to 31 s each on 16 vCPUs, summing to 80 s.", "PBEsol+U single point, 6 runs (12 atoms, 3×3×3 k-mesh, spin-polarised): 5 to 11 s each on 4 vCPUs, summing to 41 s.", "PBEsol+U search for the lowest filling of the orbitals (12 atoms, 3×3×3 k-mesh, spin-polarised, light settings): 7 s on 4 vCPUs (Intel Xeon).", "Together these used 25 vCPU-minutes."]}}